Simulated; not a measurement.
{"formula": "BaAu2Ge", "space_group": "I-4m2", "property": "optical response and colour of a metal", "method": {"name": "r²SCAN", "program": "dft", "known_error": "In our tests on 21 metals, its reflectance near 633 nm missed the measured one by 4 percentage points in the median, but by 19 to 28 in copper, TiN and AuAl₂, and in an earlier test by 38 in VN."}, "notes": ["The spectrum is that of independent particles, without local fields or spin–orbit coupling. The free electrons' damping isn't calculated, but taken as 0.1 eV. The transitions between bands are smeared by 0.1 eV, and their lifetimes, which would smooth peaks and dips, are left out.", "A reflectance is a flat surface's at normal incidence, and the colour is that of its mirror reflection in daylight. They and ε are means over polarisations. The film is free-standing and has that mean ε, and the sunlight is AM1.5G. The sphere is far smaller than the wavelength, and a value for a range is a mean over photon energy.", "r²SCAN puts the filled d bands of Au too high, so any transitions from them begin too low, in a true metal by some tenths of an eV.", "The lowest plasmon is taken as the first energy at which ε₁ rises through zero with an ε₂ under 2, or under 5 if that zero is sharp."], "structure": {"cell": {"a": 4.699, "c": 9.714}, "sites": [["Ba", "2a", 0, 0, 0], ["Au", "4e", 0, 0, 0.352], ["Ge", "2c", 0, 0.5, 0.25]], "relaxed_in": "r²SCAN", "starting_structure": "a guess, made by putting other elements into another crystal's structure, and relaxing or resizing it with learned potentials"}, "values": {"unscreened_plasma_energy_of_free_electrons_eV": 2.52, "least_unscreened_plasma_energy_over_polarisations_eV": 2.31, "polarisation_of_plasmon_and_onset": "along c", "lowest_plasmon_eV": null, "interband_onset_eV": null, "reflectance_percent": {"450 nm": 48, "550 nm": 48, "633 nm": 47, "650 nm": 47}, "permittivity_at_633_nm": {"ε1": 14, "ε2": 18}, "interband_ε2": {"0.5 eV": 6.0, "0.75 eV": 6.0, "1 eV": 6.5, "1.25 eV": 7.7, "1.5 eV": 9.0, "2 eV": 18, "3 eV": 14, "5 eV": 4.5}, "colour_CIELAB": {"L*": 75, "a*": -3, "b*": 0, "C*": 3}, "sunlight_absorbed_by_an_opaque_piece_percent": 57, "daylight_through_a_10_nm_film_percent": 22, "width_of_hyperbolic_range_eV": 0.0, "absorption_of_a_small_sphere_in_water_um2_per_um3": {"400 to 700 nm": 13, "700 to 1350 nm": 3.4}, "mean_interband_ε2_from_800_to_2500_nm": 6.9}, "ground_state": {"method": "r²SCAN", "program": "dft", "energy_above_hull_meV_per_atom": 8, "magnetic_order": "none"}, "notes_on_the_results": {"notes": ["The free electrons' plasma energy is 2.52 eV (2.3 across c and 2.9 along c). The plasmon is given for light polarised along c, where the crystal conducts best. That polarisation's ε₁ first rises through zero at 0.71 eV, but with an ε₂ of 6.8 that is too damped to count as a plasmon. That polarisation has no plasmon up to 20 eV.", "Up to 8 eV, the mean ε₂ of the transitions between bands has a local peak of 22 at 2.4 eV. For light polarised along c, the ε₂ of the transitions between bands is already over 1 at 0.3 eV, the lowest energy that is looked at, so no onset is given.", "At 633 nm, depending on the polarisation, it reflects 49% across c and 44% along c, a contrast of 5 points.", "The absorption of a small sphere of it in water has no strong, clear peak between 0.5 and 5 eV, but rises to 81 μm² per μm³ by 5 eV. The sphere's plasmon needs ε₁ near −3.5 and a small ε₂.", "From 5.26 eV to 6.07 eV, ε₁ is negative for one polarisation and positive for another, and that is the widest of several such stretches. But to count as hyperbolic it has to be larger in size than ε₂ in both, and no such range is 0.05 eV wide. Within that stretch it comes nearest at 5.56 eV, where ε is −0.67 + 4.8i across c and 0.89 + 4.0i along c."]}, "run_times": {"this_property": ["r²SCAN single point with independent-particle optics (4 atoms, 600 k-points, 68 bands, k·p interpolation between the k-points): 47 s on 4 vCPUs (AMD EPYC)."]}}